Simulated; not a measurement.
{"formula": "Rb2SiCl6", "space_group": "Fm-3m", "property": "electric field gradients and quadrupole couplings", "method": {"name": "r²SCAN+rVV10", "program": "dft", "known_error": "In our tests on 74 crystals, 83 quadrupole couplings of various elements lay typically 10% from the measured ones, and within 25% four times in five, though small ones can be far off."}, "notes": ["The gradients are for atoms at rest. Vzz is the tensor's principal value of largest size. A coupling is the size of eQVzz/h, for the isotope's tabulated quadrupole moment Q (Stone, IAEA, INDC(NDS)-0833, 2021).", "The remaining notes are on the crystal's structure and ground state.", "The gap of a halide in r²SCAN+rVV10 is typically 25 to 35% too narrow, by our tests."], "values": {"sites": {"Rb": {"Vzz_1e21_V_per_m2": 0.0}, "Si": {"Vzz_1e21_V_per_m2": 0.0}, "Cl": {"Vzz_1e21_V_per_m2": 18.5, "asymmetry": 0.0, "Vzz_axis": "along ⟨100⟩ (towards a neighbouring Si)", "isotope": "35Cl", "quadrupole_coupling_size_MHz": 36.4, "highest_NQR_line_MHz": 18.2}}}, "structure": {"cell": {"a": 9.732}, "sites": [["Rb", "8c", 0.25, 0.25, 0.25], ["Si", "4a", 0, 0, 0], ["Cl", "24e", 0.2287, 0, 0]], "relaxed_in": "r²SCAN+rVV10", "starting_structure": "a calculated one, made by putting other elements into a structure from the Materials Project or the Crystallography Open Database and relaxing it with the learned potential PET-OMat"}, "ground_state": {"method": "r²SCAN+rVV10", "program": "dft", "energy_above_hull_meV_per_atom": 0, "magnetic_order": "none"}, "notes_on_the_results": {"notes": ["Among the atoms of Cl, Vzz lies along 3 different directions.", "By Löwdin's projections, Cl's p orbital along the axis of Vzz holds 1.59 electrons, and the two across it 1.94 each on average. These counts move charge from anions to cations, so they compare only between sites with like neighbours, and to about 0.03 electron. In our tests such counts followed large changes of a gradient, but not always those of about 10%."]}, "run_times": {"this_property": ["r²SCAN+rVV10 single point with electric field gradients (9 atoms, 6×6×6 k-mesh): 10 s on 4 vCPUs (Intel Xeon).", "r²SCAN+rVV10 single point (9 atoms, 6×6×6 k-mesh): 20 s on 4 vCPUs (Intel Xeon).", "Together these used 2.0 vCPU-minutes."]}}